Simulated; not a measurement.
{"step": "acac* + CH3OH* → Hacac* + CH3O*", "abbreviations": {"Hacac": "acetylacetone (enol), C5H8O2", "acac": "acetylacetonate, C5H7O2"}, "face": "Ru(0001)", "about": "Part of a network of reactions for the thermal atomic layer deposition of Ru on itself. The slab was cut from the crystal at rev-vdW-DF2's lattice (a = 2.711, c = 4.276 Å), and is 6.4 Å thick, with its lowest 50% of atoms held. In rev-vdW-DF2's tests of this slab with Cl, CO and an adatom, a finer k-mesh than the energies' moved an energy of adsorption by up to 0.01 eV (0.5%), a wider cell (where the site was the same) by 0.01 eV (0.6%), and more held layers by 0.07 eV (3.3%), where the percentages are of those energies' mean size.", "method": "Plane-wave PAW DFT in our DFT code. rev-vdW-DF2 made the structures and vibrations, from starts that learned potentials proposed, and r²SCAN+rVV10, optB88-vdW and RPBE are single points on those structures. optB88-vdW is close kin to rev-vdW-DF2, so their agreement shows little, and RPBE has no dispersion, so it binds large fragments too weakly. A star marks what is adsorbed. Each fragment is alone in its cell on a clean face, where a film that grows is crowded and rough. Energies are electronic, with no zero-point energy unless they say so. The slab is Ru64, with its lowest 32 atoms held, in a cell of 1.02 nm² by 25 Å, with a dipole correction. Its k-mesh is 2×2 shifted for structures and 3×3 shifted for energies, which are extrapolated from a Gaussian smearing of 0.2 eV. Each energy had a search for lower electronic states. rev-vdW-DF2's also tested for a magnet, and the other methods have spin only where it found one. Wavenumbers are with the slab held still, so by the reduced mass the stretch of a bond to one of its atoms is too low, by up to about half where that atom is much the lighter. Reactants and products are each at their lowest found, and apart, from runs that aren't among those timed here. Atoms count as bonded within 1.22 times the sum of their covalent radii plus 0.1 Å, and hollows of different stacking aren't told apart.", "search": "The learned potential PET-MAD began 18 scans and 40 guesses with the bonds half made, and refined the lowest, which it also tried at 24 other places. Another learned potential climbed from 32 copies of the lowest tops. DFT tried 3 of the lowest paths, and a lower one may exist. Moves between sites and conformers are taken to be faster than the step. One calculator jumped between all these structures, which is the likely cause of any warning on its trajectory's energy.", "known_errors": ["Against 15 barriers of small molecules on Ru, Rh, Ir and NiAl, derived from measurements (three are those of functionals that match molecular beams, one of them RPBE), the mean absolute error was 0.41 eV (46% of the mean size) in rev-vdW-DF2, 0.50 (55%) in r²SCAN+rVV10, 0.35 (39%) in optB88-vdW and 0.16 (18%) in RPBE. On average rev-vdW-DF2 put the 7 from the gas 0.56 eV (77%) too low, the 5 splittings on the surface 0.29 eV (31%) too low and the 3 recombinations 0.28 eV (22%) too high. In rev-vdW-DF2, 29 differences between them of over 0.2 eV (0.87 on average) were 58% off, and 86% had the right sign. So rev-vdW-DF2 missed our pass mark (0.2 eV and 25%, with differences under 50% off and 85% right in sign). RPBE met it. Trends between faces are barely tested. No measured case had a halogen, a precursor or a large ligand, or was on Mo or a silicide.", "A random 162 steps were searched again on PET-MAD alone, about three times as hard and from another seed. In rev-vdW-DF2 its top was over 0.1 eV lower (about 14% of a typical barrier) in 24, and that much higher in 11. Only 10 of the lower ones were converged saddles that lead to the products, and those were at most 0.5 eV lower.", "As a test of the program alone, VASP made r²SCAN+rVV10 single points on the same structures for 1099 steps of smaller fragments without spin. Its barriers differed from our DFT code's by a mean 0.004 eV (0.6% of their mean size), and by at most 0.03."], "outcome": "The top is a saddle that was converged on DFT's forces, with a negative curvature along its mode. DFT relaxations from its two sides gave the structures before and after it. Those could stop at 0.05 eV/Å, so either may be a shelf and no true minimum.", "top_above_the_reactants_eV": {"rev-vdW-DF2": 0.16, "r²SCAN+rVV10": 0.16, "optB88-vdW": 0.13, "RPBE": 0.38, "range": "0.25 eV, 120% of their mean size (0.03 eV without RPBE)"}, "reaction_energy_eV": {"rev-vdW-DF2": -0.11, "r²SCAN+rVV10": -0.1, "optB88-vdW": -0.09, "RPBE": 0.02, "range": "0.13 eV, of values near zero (0.02 eV without RPBE)", "signs": "too near zero to tell"}, "rates": {"about": "By transition-state theory, at kT/h over the highest in free energy of the top and the two sides, with no tunnelling, diffusion or count of equivalent paths. Where two fragments meet, a constant is per site, and is to be multiplied by both coverages. The adsorbate's atoms vibrate harmonically on a rigid slab, with imaginary modes and those under 50 cm⁻¹ raised to that, which understates the entropy of what is loosely bound.", "°C": [200, 300, 400], "forward": {"rev-vdW-DF2_zero_point_change_to_the_top_eV": -0.12, "rev-vdW-DF2_prefactor_over_the_top_at_300_°C_per_s": "1.1e+12", "log10_rate_constant_per_s": {"rev-vdW-DF2": [11.7, 11.7, 11.8], "r²SCAN+rVV10": [11.7, 11.7, 11.8], "optB88-vdW": [11.9, 11.9, 11.9], "RPBE": [9.3, 9.8, 10.1], "range": [2.6, 2.1, 1.8], "range_without_RPBE": [0.2, 0.2, 0.1]}}, "backward": {"rev-vdW-DF2_zero_point_change_to_the_top_eV": -0.11, "rev-vdW-DF2_prefactor_over_the_top_at_300_°C_per_s": "5.0e+12", "log10_rate_constant_per_s": {"rev-vdW-DF2": [11.0, 11.3, 11.6], "r²SCAN+rVV10": [11.2, 11.4, 11.7], "optB88-vdW": [11.4, 11.7, 11.8], "RPBE": [10.1, 10.6, 10.9], "range": [1.3, 1.1, 0.9], "range_without_RPBE": [0.4, 0.4, 0.2]}}}, "in_rev-vdW-DF2": {"apart": {"acac*": "C to 1 Ru (×2); O to 2 Ru (×2); C to 2 Ru", "CH3OH*": "O to 1 Ru", "Hacac*": "C to 1 Ru (×3); O to 1 Ru (×2)", "CH3O*": "O to 3 Ru"}, "along_the_path": {"before": {"eV_against_the_top_on_the_structures_mesh": -0.01, "parting_O19–H20_Å": 1.07, "forming_O14–H20_Å": 1.4, "bonded": "O to 1 Ru (×3); C to 1 Ru (×2)"}, "top": {"eV_against_the_top_on_the_structures_mesh": 0.0, "parting_O19–H20_Å": 1.18, "forming_O14–H20_Å": 1.23, "bonded": "O to 1 Ru (×3); C to 1 Ru (×2)"}, "after": {"eV_against_the_top_on_the_structures_mesh": -0.04, "parting_O19–H20_Å": 1.47, "forming_O14–H20_Å": 1.05, "bonded": "O to 1 Ru (×3); C to 1 Ru (×2)"}}, "at_the_top": {"bonds_to_the_slab_Å": {"O6–Ru(s)": [2.06], "C7–Ru(s)": [2.19], "C9–Ru(s)": [2.22], "O14–Ru(s)": [2.13], "O19–Ru(s)": [2.11]}, "own_bonds_Å": {"C1–C5": 1.5, "C5–O6": 1.31, "C5–C7": 1.42, "C7–C9": 1.49, "C9–C10": 1.53, "C9–O14": 1.42, "C15–O19": 1.42, "O14–H20": 1.23, "O19–H20": 1.18}, "bader_charge_e": -1.04, "bader_charges_e": {"C1": -0.01, "C5": 0.64, "O6": -1.08, "C7": -0.13, "C9": 0.34, "C10": 0.01, "O14": -1.03, "C15": 0.49, "O19": -1.08}, "work_function_eV": {"clean": 5.3, "with_it": 4.34}, "d_band_centre_of_the_bonded_atoms_when_clean_eV": -1.46, "largest_move_of_a_slab_atom_Å": 0.08, "wavenumbers_cm-1": "448i 82 84 98 104 133 162 175 183 197 226 255 269 293 314 331 359 409 419 463 538 569 604 644 777 839 899 934 967 979 1002 1024 1068 1112 1123 1142 1159 1309 1331 1344 1352 1354 1385 1395 1406 1421 1425 1428 1434 1579 2687 2795 2884 2902 2937 2948 3005 3010 3036 3047", "structure_Å": "C1 0.00 0.00 2.86; H2 -0.71 -0.82 3.03; H3 0.21 0.53 3.80; H4 -0.50 0.77 2.21; C5 1.30 -0.46 2.27; O6 2.20 0.47 2.07; C7 1.59 -1.85 2.16; H8 0.89 -2.53 2.66; C9 2.99 -2.36 2.07; C10 3.95 -1.83 3.13; H11 3.59 -2.17 4.13; H12 4.97 -2.20 2.99; H13 3.95 -0.74 3.12; O14 2.89 -3.78 2.09; C15 5.59 -5.57 2.84; H16 4.78 -6.32 2.82; H17 6.50 -6.02 2.39; H18 5.82 -5.30 3.88; O19 5.21 -4.40 2.13; H20 4.06 -4.16 2.24; Ru(s) 2.50 0.50 0.03; Ru(s) 1.12 -1.85 0.02; Ru(s) 3.82 -1.88 0.06; Ru(s) 2.51 -4.20 0.04; Ru(s) 5.26 -4.24 0.03"}}, "run_times": ["a search for a fragment's poses with the learned potential PET-MAD (78 atoms): 223 s on 16 vCPUs (AMD EPYC).", "a search for a step's saddles with the learned potential PET-MAD (84 atoms): 1,120 s on 16 vCPUs (AMD EPYC).", "rev-vdW-DF2 search for a saddle and its ends in our DFT code, with the learned potential PET-MAD choosing the steps (84 atoms): 791 s on 16 vCPUs (AMD EPYC).", "rev-vdW-DF2 relaxation of a slab in our DFT code (64 atoms): 29 s on 16 vCPUs (AMD EPYC).", "rev-vdW-DF2 single point on a slab in our DFT code, with a search for lower electronic states, 3 runs (64 to 84 atoms): 18 to 445 s each on 16 vCPUs (AMD EPYC).", "r²SCAN+rVV10 single point on a slab in our DFT code, with a search for lower electronic states, 2 runs (64 to 84 atoms): 115 to 260 s each on 16 vCPUs (AMD EPYC).", "optB88-vdW single point on a slab in our DFT code, with a search for lower electronic states, 2 runs (64 to 84 atoms): 35 to 83 s each on 16 vCPUs (AMD EPYC).", "RPBE single point on a slab in our DFT code, with a search for lower electronic states, 2 runs (64 to 84 atoms): 31 to 69 s each on 16 vCPUs (AMD EPYC).", "searches for saddles and their ends with a learned potential, and not DFT (84 atoms): 25 s on one shared H100.", "rev-vdW-DF2 force constants of an adsorbate by finite differences in our DFT code, 4 runs (84 atoms): 572 to 715 s each on 16 vCPUs (AMD EPYC)."]}